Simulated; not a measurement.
{"formula": "NaVCl2F4", "space_group": "C2/m", "property": "Bader charges", "method": {"name": "r²SCAN, with Bader's analysis of the density", "program": "our DFT code", "known_error": "In our tests on over 100 crystals, our DFT code's and VASP's mean charges of an element differed by 0.01 e in the median, and by about 0.3 e at most, in perchlorates, where our DFT code's match a calculation with all the electrons."}, "notes": ["A Bader charge is not an oxidation state: in a salt it's usually smaller, and in an alloy it also counts how the atoms share the space.", "Our own script averages the atoms' charges, and gives any maximum of the density on a bond between two like atoms of a non-metal or metalloid to those atoms.", "The remaining notes are on the crystal's structure and ground state.", "The gap of a halide in r²SCAN is typically 25 to 35% too narrow, by our tests."], "values": {"mean_charges_e": {"Na": 0.92, "V": 2.44, "Cl": -0.45, "F": -0.62}, "mean_basin_volumes_Å3": {"Na": 8.7, "V": 6.4, "Cl": 33.8, "F": 16.3}}, "structure": {"cell": {"a": 11.621, "b": 5.693, "c": 5.69, "beta": 118.11}, "sites": [["Na", "2a", 0, 0, 0], ["V", "2d", 0, 0.5, 0.5], ["Cl", "4i", 0.2809, 0, 0.3002], ["F", "8j", 0.0033, 0.2782, 0.725]], "relaxed_in": "r²SCAN", "starting_structure": "a calculated one, made by putting other elements into a structure from the Materials Project or the Crystallography Open Database and relaxing it with the learned potential PET-OMat"}, "ground_state": {"method": "r²SCAN", "program": "our DFT code", "energy_above_hull_meV_per_atom": 31, "magnetic_order": "none"}, "notes_on_the_results": {"notes": ["The basins leave out 11% of the cell, where the density is under 0.001 electrons per bohr³."]}, "run_times": {"this_property": ["Our DFT code, r²SCAN single point with Bader charges (8 atoms, 245 k-points): 32 s on 4 vCPUs (Intel Xeon)."]}}